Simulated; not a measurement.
{"formula": "SrGeOS", "space_group": "Pbcm", "property": "lattice thermal conductivity", "of": {"temperature_K": 600}, "method": {"name": "the phonons' Boltzmann equation with three-phonon, four-phonon and isotope scattering, and wave-like tunnelling between branches, on forces from r²SCAN", "program": "The DFT code, phono3py 4.13 and FourPhonon 1.3, with our own scripts for the force constants", "known_error": "In our test of r²SCAN near 300 K on 7 crystals with such strongly damped phonons, it was typically a factor of 1.4 from the measured value, and mostly too low."}, "notes": ["The crystal is taken as perfectly ordered, and any mixing of its elements on one kind of site, as in a solid solution, would usually lower the conductivity, and greatly if their masses differ widely.", "The conductivity is a mean over directions, for the perfect lattice as it is at 0 K, whether or not that survives to this temperature.", "The force constants were fitted to the forces in 86 randomly displaced supercells, with Born charges found by perturbation theory with r²SCAN.", "The strongest bonds set the cubic forces' share, which says little of a loosely held atom.", "The carriers' medians are weighted by the heat that each mode carries, and that of the free path needn't be the product of the other two. These medians follow whichever modes still carry the heat, so more scattering can raise them.", "The carriers' speed along a direction is only its part that way, and the figures that name no direction are of the mean.", "Branches are counted from the lowest at each wavevector.", "The phonons' mesh has 441 wavevectors, and a listed mode's share of the heat is that of all its equivalent wavevectors together. The modes nearest Γ also stand for the longer waves that the mesh misses, so their shares, and those of the lowest frequencies, depend on the mesh.", "Tunnelling between branches is in the conductivity, and is left out of the shares of the heat and of the medians.", "Wavevectors q are in the reciprocal axes of the conventional cell.", "The remaining notes are on the crystal's structure and ground state.", "The gap in r²SCAN is typically 20 to 30% too narrow, by our tests."], "caution": "Some of these results are doubtful; see the notes after them.", "structure": {"cell": {"a": 8.048, "b": 7.515, "c": 5.763}, "sites": [["Sr", "4d", 0.1869, 0.0075, 0.25], ["Ge", "4d", 0.4031, 0.6171, 0.25], ["O", "4c", 0.6909, 0.25, 0], ["S", "4d", 0.1776, 0.4137, 0.25]], "relaxed_in": "r²SCAN", "starting_structure": "a calculated one from the Open Quantum Materials Database"}, "values": {"conductivity_W_per_m_K": 2.6, "conductivity_by_axis_W_per_m_K": {"a": 1.2, "b": 1.9, "c": 4.7}, "isotopically_pure_conductivity_W_per_m_K": 2.6, "conductivity_in_100_nm_grains_W_per_m_K": 2.0, "conductivity_by_axis_within_one_100_nm_grain_W_per_m_K": {"a": 0.78, "b": 1.4, "c": 3.8}, "frequency_below_which_heat_is_carried_in_100_nm_grains_cm-1": {"50%": 60, "90%": 186}, "percent_of_heat_by_the_lowest_three_branches_in_100_nm_grains": 56, "lattice_thermal_diffusivity_mm2_per_s": 1.4, "isochoric_heat_capacity_MJ_per_m3_K": 1.84, "heat_carriers": {"median_free_path_nm": 18, "median_speed_km_per_s": 2.2, "median_lifetime_ps": 6.8, "percent_of_heat_capacity_that_carries_half_the_heat": 1.3}, "heat_carriers_along_the_best_direction": {"median_speed_km_per_s": 2.1, "median_lifetime_ps": 5.1, "percent_of_heat_capacity_that_carries_half_the_heat": 1.5}, "heat_carriers_along_the_worst_direction": {"median_speed_km_per_s": 1.6, "median_lifetime_ps": 11, "percent_of_heat_capacity_that_carries_half_the_heat": 0.18}, "frequency_below_which_heat_is_carried_cm-1": {"50%": 49, "90%": 135}, "percent_of_heat_by_frequency_cm-1": {"0 to 50": 53, "50 to 100": 30, "100 to 150": 8, "150 to 200": 2, "200 to 250": 1, "250 to 300": 1, "over 300": 5}, "percent_of_heat_by_branch": {"1": 24, "2": 24, "3": 17, "4": 3, "5": 4, "6": 7, "7 to 48": 21}, "modes_that_carry_the_most_heat": [{"branch": 2, "at": "q = (1/7, 0, 0)", "equivalent_wavevectors": 2, "frequency_cm-1": 11, "speed_km_per_s": 1.8, "lifetime_ps": 260, "percent_of_heat": 3.4}, {"branch": 3, "at": "q = (1/7, 0, 1/9)", "equivalent_wavevectors": 4, "frequency_cm-1": 42, "speed_km_per_s": 5.6, "lifetime_ps": 12, "percent_of_heat": 2.7}, {"branch": 3, "at": "q = (1/7, 1/7, 1/9)", "equivalent_wavevectors": 8, "frequency_cm-1": 49, "speed_km_per_s": 4.5, "lifetime_ps": 9.1, "percent_of_heat": 2.5}, {"branch": 1, "at": "q = (0, 0, 1/9)", "equivalent_wavevectors": 2, "frequency_cm-1": 13, "speed_km_per_s": 2.1, "lifetime_ps": 120, "percent_of_heat": 2.5}, {"branch": 2, "at": "q = (1/7, 1/7, 0)", "equivalent_wavevectors": 4, "frequency_cm-1": 22, "speed_km_per_s": 2.7, "lifetime_ps": 45, "percent_of_heat": 2.4}, {"branch": 2, "at": "q = (0, 1/7, 0)", "equivalent_wavevectors": 2, "frequency_cm-1": 20, "speed_km_per_s": 3.0, "lifetime_ps": 54, "percent_of_heat": 2.1}, {"branch": 3, "at": "q = (0, 1/7, 1/9)", "equivalent_wavevectors": 4, "frequency_cm-1": 47, "speed_km_per_s": 5.2, "lifetime_ps": 9.9, "percent_of_heat": 2.0}, {"branch": 1, "at": "q = (1/7, 0, 1/9)", "equivalent_wavevectors": 4, "frequency_cm-1": 22, "speed_km_per_s": 2.8, "lifetime_ps": 32, "percent_of_heat": 1.9}], "heat_capacity_weighted_anharmonic_linewidth_percent_of_frequency": 4.6, "cubic_forces_at_classical_thermal_displacements_percent_of_harmonic": 26, "four_phonon_percent_of_heat_carrying_phonons_scattering": 11, "tunnelling_percent_of_conductivity": 9}, "ground_state": {"method": "r²SCAN", "program": "dft", "energy_above_hull_meV_per_atom": 105, "magnetic_order": "none"}, "notes_on_the_results": {"notes": ["The conductivity would be 12% higher without four-phonon scattering, and 1% lower in the relaxation-time approximation.", "Our own correction for the longest sound waves, which phono3py's mesh samples poorly, gives 11% of the conductivity.", "The grains' walls are taken to scatter every phonon. The conductivity in grains includes 0.23 W/(m K) of tunnelling, which was calculated again with the walls' scattering added to the modes' widths. The values by axis within one grain include tunnelling.", "Tunnelling isn't calculated again for the mean values without four-phonon scattering and with one isotope of each element, but is held at 0.22 W/(m K).", "By the fitted force constants, the lowest optical mode at Γ is 53 cm⁻¹, moving the atoms mostly along b, with 43% of its kinetic energy on Ge, 39% on Sr and 12% on S; and the lowest mode of the waves that double the cell, at q = (1/2, 0, 0), is 28 cm⁻¹, moving the atoms mostly along c, with 43% of its kinetic energy on Sr, 35% on Ge and 16% on S. Under 40 cm⁻¹ the fit can be off by tens of cm⁻¹, and can hide a weak instability. A mode can be low because its atoms are heavy, so these shares needn't show which atom is held most loosely.", "At 600 K its phonons are strongly damped. Heat then also shifts their frequencies, which is left out, and can change the value by a third or more.", "A separate calculation of its harmonic spectrum, by frozen waves, found no imaginary mode at its own wavevectors."]}, "run_times": {"this_property": ["Drawing of randomly displaced supercells: 2 s on 4 vCPUs (AMD EPYC).", "r²SCAN single point, 78 runs: from 6 s (80 atoms, 2 k-points) to 42 s (80 atoms, 6 k-points) on 16 vCPUs, summing to 20 min.", "r²SCAN single point, 12 runs: from 17 s to 27 s (both of those: 48 atoms, 4 k-points) on 4 vCPUs (Intel Xeon), summing to 3.9 min.", "r²SCAN DFPT permittivity and Born charges with their ground state (16 atoms, 48 k-points, further k-points of its own for the field's response): 54 s on 16 vCPUs (Intel Xeon).", "phono3py and FourPhonon, phonon Boltzmann transport with three-phonon scattering and randomly sampled four-phonon processes, after a fit of force constants to given forces (16 atoms, 441 three-phonon q-points): 2.6 min on 16 vCPUs (Intel Xeon).", "Together these used 6.7 vCPU-hours."]}}